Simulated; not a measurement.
{"formula": "B4C", "space_group": "Cm", "property": "point defect", "of": {"defect": "S on C's site", "site": ["C", "2a", 0.1965, 0, 0.9945]}, "method": {"name": "r²SCAN supercell at one k-point, searched from several starting structures in PBEsol, corrected for its size, and set against HSE06's band edges, with the energies of the states that are stable or nearly so from a larger supercell of 315 atoms", "program": "VASP 6.6.1, with our DFT code for the band edges and the permittivity, and pydefect 0.10.1 for the correction", "known_error": "This sort of defect wasn't checked systematically, but donors' levels deeper than 0.1 eV were 0.4 eV from measured ones on average, and anion vacancies' 0.6 eV; formation energies were 0.5 eV off for Schottky and Frenkel pairs, nearly all in halides, and a like calculation of neutral oxygen vacancies was 0.8 eV off; those tests had no larger supercell."}, "notes": ["Only the nearest neighbours are listed, so longer bonds may be left out. An element's sites are numbered in the order in which the structure lists them. HSE06 often makes so wide a gap too narrow, by a few tenths of an eV or, in the widest, by over 2 eV, so levels may lie further from one edge or both than is given, and one just inside the true gap may be missed. The edges' error also passes into the formation energies of charged states, and of those with a shallow or localised carrier.", "The remaining notes are on the crystal's structure and ground state.", "The gap in r²SCAN is typically 20 to 30% too narrow, by our tests."], "values": {"host_band_gap_eV": 3.8, "stable_charges": [2, 0, -1, -2], "transition_levels": [{"charges": "+2/0", "above_valence_band_eV": 1.89, "below_conduction_band_eV": 1.91}, {"charges": "0/-1", "above_valence_band_eV": 3.06, "below_conduction_band_eV": 0.74}, {"charges": "-1/-2", "above_valence_band_eV": 3.35, "below_conduction_band_eV": 0.45}], "formation_energy_with_fermi_level_at_valence_band_top_eV": {"+2": 1.58, "+1": 3.76, "0": 5.35, "-1": 8.41, "-2": 11.76}, "formation_energy_with_fermi_level_in_mid_gap_eV": 5.35, "growth_for_these_energies": {"favours_the_defect": "most", "chemical_potentials_from_elements_at_0_K_eV": {"S": -1.23, "C": 0.0}, "in_equilibrium_with": ["elemental C", "solid B₆S from our own calculations"]}, "unpaired_electrons": {"+2": 0, "0": 0, "-1": 1, "-2": 0}, "capture_of_a_carrier": {"charge_before": 1, "captures": "hole", "zero_phonon_line_eV": 2.18, "relaxation_energy_eV": 0.37, "mean_phonon_energy_meV": 75, "huang_rhys_factor": 5.0, "classical_barrier_to_nonradiative_capture_eV": 2.17, "emission_peak_if_radiative_eV": 1.8, "emission_width_at_300_K_eV": 0.42}}, "structure": {"cell": {"a": 8.753, "b": 5.594, "c": 5.045, "beta": 118.8}, "sites": [["B", "2a", 0, 0, 0], ["B", "2a", 0.1853, 0, 0.6569], ["B", "2a", 0.3835, 0, 0.6313], ["B", "2a", 0.694, 0, 0.8085], ["B", "4b", 0.0249, 0.1625, 0.324], ["B", "4b", 0.1327, 0.2567, 0.1186], ["B", "4b", 0.251, 0.2543, 0.5142], ["B", "4b", 0.3567, 0.161, 0.3041], ["C", "2a", 0.1965, 0, 0.9945], ["C", "2a", 0.5729, 0, 0.9234], ["C", "2a", 0.8176, 0, 0.701]], "relaxed_in": "r²SCAN", "starting_structure": "a calculated one from the Alexandria database"}, "ground_state": {"method": "r²SCAN", "program": "our DFT code", "energy_above_hull_meV_per_atom": 0, "magnetic_order": "none"}, "notes_on_the_results": {"notes": ["Charges from +2 to −2 were calculated, in a supercell of 120 atoms whose images lie 10.1 Å apart. There, at one mean-value k-point, away from Γ, VASP relaxed 54 defect structures with PBEsol, and then, with r²SCAN, the best at each charge that the defect held. A relaxation stops, often at its first step in the second functional, once it is predicted to gain under 4 meV more in the first or 8 meV in the second, and that gain is counted. One that runs out of steps may have up to 50 meV left. The size correction (after Kumagai and Oba) uses a static permittivity of 7.3 to 8.2 by axis. Each of three sites of C had its own search through the charges. The numbers here are for the site C1, on which the defect costs least in r²SCAN, to within 0.05 eV, at a charge of 0.", "Aligned by the mean electrostatic potential, HSE06's valence-band top lies 0.44 eV below r²SCAN's, and its conduction-band bottom 0.12 eV above r²SCAN's, whose gap is 3.24 eV with the supercell's settings. Unless it is said below, a deep level stays put while those edges move, so its depth changes by that edge's shift.", "With r²SCAN, VASP also relaxed the states that are stable or nearly so in a larger supercell, of 315 atoms whose images lie 13.3 Å apart, and corrected them likewise. That changed their energies by −0.08 eV at +2, −0.04 eV at +1, −0.08 eV at 0, −0.05 eV at −1 and −0.01 eV at −2. The results include those changes, while the structures, the relaxation that follows a capture and any other state's energy are the first cell's. Counting from the valence-band top, the first cell alone gave (+2/0) at 1.89 eV; (0/−1) at 3.03 eV; (−1/−2) at 3.31 eV.", "The level (+2/0) takes more than one electron at once (negative U), and there the charge +1 lies 0.29 eV higher.", "At a charge of +2, it has 6 B at 1.83 to 2.00 Å, where C had 6 B at 1.66 to 1.76 Å. At a charge of 0, it has 5 B at 1.79 to 2.04 Å, where C had 6 B at 1.66 to 1.76 Å (of which 2 B are now 2.39 to 2.46 Å away), and lies 0.6 Å off the site. At a charge of −1, with one unpaired electron and 55% of the atoms' spin on one S and five B, it has 5 B at 1.77 to 2.09 Å, where C had 6 B at 1.66 to 1.76 Å (of which 2 B are now 2.46 to 2.54 Å away), and lies 0.7 Å off the site. At a charge of −2, it has 4 B at 1.77 to 1.88 Å, where C had 6 B at 1.66 to 1.76 Å (of which 3 B are now 2.46 to 2.67 Å away), and lies 0.9 Å off the site.", "At a charge of +1 the defect can capture a hole from the valence-band top, which frees 2.18 eV. The atoms then move, by 1.0 amu^½ Å in mass-weighted distance, and give 0.37 eV to phonons, so the emission peaks at 1.80 eV. Of that relaxation, 0.05 eV is the correction for the cell's size, mostly for the ions' polarisation beyond it. The motion and its forces are only those within the cell. By the forces that set off that motion, the phonons' mean energy is 75 meV, and so the Huang–Rhys factor is 5.0. That makes the band 0.39 eV wide at half its height in the cold, and 0.42 eV at 300 K. The two states' parabolas cross 2.2 eV up, which is the classical barrier to capture without light. Any error in HSE06's gap passes into these energies. This capture is at the level (+2/+1), 2.18 eV above the valence-band top and 1.62 eV below the conduction-band bottom. That isn't among the levels above, since the state at a charge of +1 misses being stable by 0.29 eV where it comes nearest. In that state, with one unpaired electron and 43% of the atoms' spin on one S and two B, it has 6 B at 1.80 to 2.13 Å, where C had 6 B at 1.66 to 1.76 Å. Stiff modes rule the phonons' mean energy, so the Huang–Rhys factor is a lower bound. In our tests in GaN, this method's emission peaks were 0.15 to 0.9 eV too low.", "The levels on the other sites are only for information, and are from r²SCAN's energies in the first supercell, counted from HSE06's valence-band top. On C2 it costs 0.11 eV less in mid-gap, and has (+2/+1) at 1.84 eV; (+1/0) at 3.04 eV. On C3 it costs 0.05 eV less in mid-gap, and has (+2/+1) at 1.67 eV; (+1/0) at 2.90 eV.", "The functionals r²SCAN, HSE06 and DD-RSH-CAM agree that this defect can turn positive (a donor level) or negative (an acceptor level), and that it is stable at a charge of +2, 0, −1 and −2. A level counts here however deep it is, and needn't dope the crystal. Of the levels that can be compared, (−1/−2) differs most: r²SCAN, HSE06 and DD-RSH-CAM put it 88%, 86% and 84% of the way up their gaps, and differ by 4% of the gap. These results aren't independent: each hybrid starts from r²SCAN's structures and spins and tries no other charge, and r²SCAN takes HSE06's band edges."]}, "run_times": {"this_property": ["Our DFT code, r²SCAN single point (15 atoms, 80 k-points): 5 s on 4 vCPUs (AMD EPYC).", "Our DFT code, HSE06 single point with band energies (15 atoms, 60 k-points, bands at 4 k-points): 23 s on 16 vCPUs (AMD EPYC).", "Our DFT code, r²SCAN single point with band energies (15 atoms, 180 k-points, bands at 4 k-points): 7 s on 4 vCPUs (AMD EPYC).", "Our DFT code, r²SCAN DFPT Γ-point phonons, permittivity and Born charges with their ground state (15 atoms, 80 k-points, further k-points of its own for the field's response): 17 s on 16 vCPUs (AMD EPYC).", "pydefect, finite-size charge corrections, 43 runs: 2 to 5 s each on 4 vCPUs, summing to 99 s.", "Its runs, timed or not, include those on the perfect crystal, and any on an element, but not those behind its hull of competing phases."]}}